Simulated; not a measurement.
{"formula": "AgInMo2O8", "space_group": "C2", "property": "magnetic ground state among collinear orders", "method": {"name": "r²SCAN", "program": "dft", "known_error": "On oxides and halides that come out as metals without a U in our tests, it told rightly whether a magnet has a net moment or is an antiferromagnet in 25 of 44, and gave moments to 32 of 38 that have no magnetic order. Its competing phases and elements may have used any of our builds. Put on one zero, their energies agreed within 0.13 meV per atom in nine of ten, but about one magnetic run in fifty ended in another state."}, "notes": ["The moments are spins alone, and a site's is that within a sphere whose radius is about 0.4 of its atom's shortest bond.", "A label such as Ag2 counts that element's sites, in the structure's order.", "The polarisation is averaged over about 0.1 eV, and is negative since it favours the spin of the negative moments.", "This is the lowest state found from 12 collinear starts.", "Without a U, r²SCAN can turn an insulating oxide or halide with moments into a metal.", "r²SCAN can give a metal moments that are too large, or that the real one lacks, and can choose the wrong order."], "caution": "Some of these results are doubtful; see the notes after them.", "values": {"magnetic_order": "ferromagnetic", "kind_of_order_is_decided_in_this_method": false, "net_moment_μB_per_formula_unit": 0.01, "magnetisation_T": 0.0, "site_moments_μB": {"Ag2": 0.05}, "spin_polarisation_at_fermi_level_percent": -48}, "structure": {"cell": {"a": 7.019, "b": 37.766, "c": 4.967, "beta": 134.32}, "sites": [["Ag", "2a", 0, 0, 0], ["Ag", "2a", 0, 0.1673, 0], ["Ag", "2b", 0, 0.2276, 0.5], ["In", "2a", 0, 0.8213, 0], ["In", "2b", 0, 0.0697, 0.5], ["In", "2b", 0, 0.4247, 0.5], ["Mo", "2a", 0, 0.3458, 0], ["Mo", "2a", 0, 0.4958, 0], ["Mo", "2a", 0, 0.6459, 0], ["Mo", "2b", 0, 0.5882, 0.5], ["Mo", "2b", 0, 0.7534, 0.5], ["Mo", "2b", 0, 0.9028, 0.5], ["O", "4c", 0.1415, 0.4689, 0.3988], ["O", "4c", 0.1509, 0.9307, 0.8898], ["O", "4c", 0.152, 0.3189, 0.39], ["O", "4c", 0.1538, 0.7805, 0.907], ["O", "4c", 0.1911, 0.3908, 0.4027], ["O", "4c", 0.1912, 0.8588, 0.9029], ["O", "4c", 0.1925, 0.629, 0.4891], ["O", "4c", 0.2238, 0.5992, 0.0193], ["O", "4c", 0.2306, 0.6749, 0.0855], ["O", "4c", 0.2323, 0.5579, 0.572], ["O", "4c", 0.238, 0.021, 0.8774], ["O", "4c", 0.2443, 0.7266, 0.5995]], "relaxed_in": "r²SCAN", "starting_structure": "a calculated one from the Materials Project"}, "ground_state": {"method": "r²SCAN", "program": "dft", "energy_above_hull_meV_per_atom": 20}, "notes_on_the_results": {"notes": ["Its moments are too faint for the states to be ranked, so the kind of order isn't decided.", "The crystal's relaxation moved far from the starting structure.", "The spin of the positive moments has a gap of 0.09 eV, with the Fermi level within 0.05 eV of its upper edge."]}}